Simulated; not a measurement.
{"material": "amorphous Sb₆₀S₄₀", "nominal_atomic_percent": {"S": 40.0, "Sb": 60.0}, "how_its_cells_were_made": "A learned potential (a NEP) cooled 6 melts of about 100 atoms (starting temperature 1200 K) at 0.7 K/ps, under 0.3 GPa, and another, PET-MAD, annealed them. VASP, in r²SCAN+rVV10 without spin, then relaxed each glass's atoms and volume at 0 K. The melts were cooled under a load, which was chosen to bring six trial glasses near their measured densities. So fast a quench leaves more disorder than a real glass has, and the composition may really crystallise or unmix.", "cell": "Number 2 of 6. One cell's values scatter about the glass's.", "atoms_in_the_cell": {"S": 40, "Sb": 60}, "structure": {"method": "A learned potential's quench, last relaxed in r²SCAN+rVV10 by our DFT code.", "cubic_cell_side_angstrom": 14.169, "positions_angstrom": {"S": [[9.38, 10.24, 8.96], [6.63, 4.4, 12.8], [6.35, 11.95, 13.46], [10.59, 1.15, 10.63], [13.63, 1.6, 7.84], [13.72, 4.14, 10.06], [3.55, 8.79, 5.01], [0.47, 10.23, 7.67], [3.61, 13.77, 12.52], [11.24, 7.76, 13.64], [2.84, 2.71, 2.23], [6.13, 8.61, 9.15], [7.42, 1.29, 8.43], [1.95, 13.79, 3.16], [7.63, 7.48, 0.29], [7.2, 9.31, 3.8], [9.38, 10.7, 13.98], [5.48, 3.2, 6.01], [2.12, 3.86, 6.98], [12.48, 9.46, 10.75], [4.09, 6.93, 11.83], [4.7, 11.75, 3.75], [12.03, 12.53, 9.08], [3.03, 12.82, 6.79], [0.91, 8.77, 13.27], [11.8, 6.84, 7.9], [10.17, 8.69, 5.27], [7.81, 14.09, 4.64], [0.77, 12.19, 0.01], [3.72, 1.48, 8.78], [12.82, 3.14, 4.5], [0.21, 0.84, 11.88], [12.82, 7.91, 2.33], [10.0, 6.0, 2.45], [5.23, 0.31, 1.23], [6.22, 6.53, 6.37], [13.93, 2.76, 0.66], [5.16, 6.41, 2.99], [9.55, 5.08, 5.95], [1.4, 9.98, 2.35]], "Sb": [[8.71, 4.13, 9.09], [5.07, 2.28, 10.73], [8.85, 2.78, 11.61], [5.61, 12.31, 9.89], [12.22, 10.33, 5.09], [6.87, 3.2, 3.96], [3.45, 6.37, 1.02], [12.03, 10.1, 8.23], [11.56, 0.11, 7.38], [7.83, 5.99, 4.39], [8.09, 13.01, 8.58], [8.28, 8.57, 7.51], [9.44, 13.17, 11.14], [0.76, 12.64, 7.87], [10.49, 4.77, 13.13], [8.24, 5.13, 0.75], [11.0, 2.27, 2.96], [2.38, 11.8, 4.59], [7.27, 0.41, 12.52], [12.34, 13.94, 2.49], [13.68, 10.01, 0.74], [4.61, 3.73, 0.6], [7.97, 11.96, 1.31], [10.65, 11.66, 3.04], [2.95, 3.41, 12.45], [11.35, 13.78, 13.98], [0.58, 8.21, 3.9], [7.07, 10.65, 5.86], [6.43, 6.35, 11.28], [2.3, 12.76, 10.61], [8.85, 0.54, 0.78], [1.73, 1.32, 14.05], [1.48, 5.55, 2.99], [0.37, 1.67, 5.48], [12.42, 4.19, 7.99], [4.07, 0.87, 3.33], [0.82, 6.31, 13.25], [4.08, 6.34, 5.22], [1.53, 7.21, 8.66], [2.55, 9.9, 10.38], [11.41, 6.59, 5.43], [13.4, 13.16, 5.44], [9.41, 12.38, 5.53], [12.41, 2.09, 12.93], [13.27, 5.55, 1.35], [10.32, 6.04, 10.58], [6.76, 10.03, 11.22], [0.41, 5.6, 6.54], [9.15, 1.94, 5.19], [4.31, 9.31, 12.55], [4.88, 9.34, 2.98], [4.13, 12.44, 0.36], [13.95, 12.51, 11.99], [5.43, 0.93, 7.02], [4.46, 10.3, 8.18], [5.63, 4.64, 9.15], [13.53, 6.61, 10.61], [10.22, 8.87, 11.55], [2.48, 4.6, 9.29], [9.7, 8.42, 1.35]]}}, "density": {"method": "The volume that VASP's r²SCAN+rVV10 gave after the learned potential's quench.", "known_error": "It was about 4% under the measured density in 32 chalcogenide glasses and films.", "g_per_cm3": 5.01}, "thermal_conductivity": {"method": "Calculated by the harmonic theory of Allen and Feldman, in r²SCAN+rVV10 without spin, by our plane-wave PAW DFT code. That relaxed the cell's atoms again at its volume, to 0.003 eV/Å, and found its force constants by perturbation theory, at 300 eV and Γ. They were interpolated to 4×4×4 wavevectors. The long-ranged forces of the Born charges are left out in this cell, and the levels there are smeared by 0.05 eV. A mode's diffusivity sums its couplings to the others by the heat flux, and we gave that sum's delta function a Gaussian's standard deviation of 0.42 meV, which is four spacings of the lower half of the modes. The modes have Bose–Einstein statistics, and the structure is frozen at every temperature. Anharmonicity, the long free paths of sound waves, any electrons' heat and a film's interfaces are left out.", "known_error": "It usually reads low, and it failed its check on changes. For about 35 chalcogenide glasses and films at room temperature, it gave a median of about 0.75 of the measured value, and 0.6 to 1.15 for eight in ten. Most bulk selenides read about 0.7, as did Ge₂Sb₂Te₅, the best-measured film, while one laboratory's films and two Te-rich glasses mostly read high. It followed the changes among bulk Ge–Ga–Se glasses, but among like tellurides it did worse than assuming none. Other temperatures are unchecked, and many such glasses soften or crystallise below 600 K.", "at_300_k_w_per_m_k": 0.191, "along_x_y_and_z_at_300_k_w_per_m_k": [0.188, 0.218, 0.168], "by_temperature_w_per_m_k": {"100 K": 0.165, "150 K": 0.179, "200 K": 0.186, "250 K": 0.189, "300 K": 0.191, "400 K": 0.193, "500 K": 0.194, "600 K": 0.195}, "notes_on_the_results": {"cautions": ["Its response to a field was very uneven, or off by over 10% by the program's estimate, so it was run again without the field."]}}, "run_times": ["r²SCAN+rVV10 relaxation, perturbation theory with a field and Allen–Feldman sums in our DFT code (100 atoms): 826 s on 16 vCPUs (AMD EPYC).", "r²SCAN+rVV10 relaxation, perturbation theory and Allen–Feldman sums in our DFT code (100 atoms): 610 s on 16 vCPUs (AMD EPYC)."]}